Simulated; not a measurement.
{"formula": "SrIrO3", "space_group": "R-3c", "property": "relaxed structure and formation energy", "method": {"name": "r²SCAN", "program": "Our DFT code, and our DFT code for spin–orbit coupling, in r²SCAN's locally collinear form", "known_error": "On oxides and halides in our tests, it missed measured formation enthalpies by 0.07 eV per atom and volumes by 1% on average. Its competing phases and elements may have used any of our builds. Put on one zero, their energies agreed within 0.13 meV per atom in nine of ten, but about one magnetic run in fifty ended in another state."}, "notes": ["A learned potential took the relaxation's first steps, and DFT finished it. No distortion of lower symmetry was looked for, except any that an order of spins or orbitals brings, so the crystal may be unstable against one.", "The values with spin–orbit coupling rest on a further run, with no atom moved and the spins started along c. All the others leave it out. In our tests on six compounds, our DFT code and VASP differed by 0.01 eV per atom on average in the coupling's effect on the formation energy.", "The hull is built from a list of measured and predicted phases of these elements, in the same method. Most of those were relaxed by a learned potential and then loosely by DFT, which in a few left the potential's cell as it was.", "In our tests the cohesive energies of 22 transition metals missed by 0.4 eV per atom on average, and a compound carries its elements' errors in proportion.", "The states at the Fermi level are averaged over about 0.1 eV.", "The formation energy is relative to fcc Sr (ferromagnetic in r²SCAN, unlike the real metal; the moments lower that metal by about 8 meV per Sr atom), fcc Ir and O₂ molecules.", "Without a U, r²SCAN can turn an insulating oxide or halide with moments into a metal.", "The magnetic orders were compared without spin–orbit coupling, which is strong on Ir, and can change which is lowest.", "r²SCAN can give a metal moments that are too large, or that the real one lacks, and can choose the wrong order."], "caution": "Some of these results are doubtful; see the notes after them.", "structure": {"cell": {"a": 5.671, "c": 13.228}, "sites": [["Sr", "6a", 0, 0, 0.25], ["Ir", "6b", 0, 0, 0], ["O", "18e", 0.4272, 0, 0.25]], "relaxed_in": "r²SCAN", "before_relaxation": {"source": "a calculated one from the Open Quantum Materials Database", "space_group": "R-3c", "cell": {"a": 5.689, "c": 13.277}, "sites": [["Sr", "6a", 0, 0, 0.25], ["Ir", "6b", 0, 0, 0], ["O", "18e", 0.4239, 0, 0.25]]}}, "values": {"formation_energy_eV_per_atom": -1.789, "energy_above_hull_meV_per_atom": 57, "cohesive_energy_eV_per_atom": 5.28, "band_gap_eV": 0.0, "states_at_fermi_level_per_eV_per_atom": 0.37, "unenhanced_sommerfeld_coefficient_mJ_per_K2_per_mol_of_atoms": 0.87, "density_g_per_cm3": 8.87, "volume_Å3_per_atom": 12.28, "magnetic_order": "ferromagnetic", "kind_of_order_is_decided_in_this_method": true, "net_moment_μB_per_formula_unit": 1.0, "formation_energy_with_spin_orbit_eV_per_atom": -1.821, "band_gap_with_spin_orbit_eV": 0.0, "states_at_fermi_level_with_spin_orbit_per_eV_per_atom": 0.32, "dimensions_of_bonding": 3, "is_polar": false, "nearest_neighbours_Å": {"Ir–O": 2.02, "Sr–O": 2.42}, "neighbours": {"Sr": "9 O (3 at 2.42 and 6 at 2.78 Å) [3 more O at 3.25 Å]", "Ir": "6 O at 2.02 Å [IrO₆ octahedron]", "O": "2 Ir at 2.02 Å (156° apart) and 3 Sr (1 at 2.42 and 2 at 2.78 Å)"}, "shortest_distances_of_other_pairs_Å": {"Sr–Ir": 3.31, "Sr–Sr": 3.95, "Ir–Ir": 3.95}, "lowest_mixture_of_other_formulas": [{"formula": "Sr5Ir3O12", "space_group": "P-62m", "share_of_atoms": 0.8, "formation_energy_eV_per_atom": -2.079, "structure_is_by_analogy": true}, {"formula": "IrO2", "space_group": "P4_2/mnm", "share_of_atoms": 0.18, "formation_energy_eV_per_atom": -0.949, "structure_is_from": "the Materials Project"}, {"formula": "Ir", "share_of_atoms": 0.02}], "energy_above_that_mixture_meV_per_atom": 45}, "measured": ["Measured on SrIrO3 (C2/c): Sommerfeld coefficient 1.4 mJ/(K² mol of atoms) (roughly, from the heat capacity, on a polycrystal).", "Measured on SrIrO3 (Pnma): band gap 0 eV (a metal, no gap)."], "notes_on_the_results": {"notes": ["Through its 9 O, Sr shares faces with 2 Ir, edges with 6 Sr and 6 Ir, and corners with 6 Sr. Through its 6 O, Ir shares faces with 2 Sr, edges with 6 Sr, and corners with 6 Ir (Ir–O–Ir 156°).", "The crystal lies 57 meV per atom above another structure of this formula, one built by analogy with a form of CaIrO₃, in space group Cmcm. That structure has a formation energy of −1.845 eV per atom and 12.3 Å³ per atom, and is listed with 10 atoms in its primitive cell. On its own mesh of k-points, that structure's gap is zero in r²SCAN (a full calculation may find another magnetic order, and a gap that differs by about 1 eV).", "Another structure of this formula, one from the Materials Project in space group C2/c, lies 21 meV per atom below the crystal.", "The Ir ions lie on a symmetry axis and, by a rough count from the net moment, may have their d level partly filled. Uniform strains that split it led to no clearly lower state, but no run started from a Jahn–Teller distortion that alternates from ion to ion. So r²SCAN could have missed a gap that needs such a distortion, or an order of the orbitals or charges.", "Spin–orbit coupling takes its largest spin moment from 0.47 to 0.27 μB.", "The run with the coupling was started afresh, and also from larger moments. The starts ended within 0.1 meV per atom of each other, and the first is given.", "With spin–orbit coupling, Ir's spin density can point many ways within each atom, and r²SCAN has no unique form for that. The run with it takes the locally collinear form, which follows the spin's direction at each point. The gap and Ir's spin can depend strongly on that choice, and on the code. The projected form, which is our DFT code's default and takes only the spin along one axis, tends to give narrower gaps, and the multicollinear form wider ones. None is known to be the most accurate. We haven't tested this form's energies or densities of states against another code."]}, "run_times": {"relaxation_and_ground_state": ["The learned potential PET-MAD, first guess at the structure, which DFT may not use (10 atoms): 14 s on 4 vCPUs (AMD EPYC).", "Our DFT code, r²SCAN single point, 8 runs: from 7 s (10 atoms, 80 k-points, spin-polarised) to 18 s (20 atoms, 108 k-points, spin-polarised, light settings) on 4 vCPUs (AMD EPYC), summing to 93 s.", "Our DFT code, r²SCAN single point, 8 runs (spin-polarised): from 10 s (20 atoms, 108 k-points, light settings) to 78 s (40 atoms, 256 k-points) on 16 vCPUs, summing to 3.4 min.", "Our DFT code, r²SCAN relaxation, 3 runs (spin-polarised): from 14 s (10 atoms, 7×7×7 k-mesh, 6 steps) to 84 s (20 atoms, 360 k-points, 8 steps) on 16 vCPUs, summing to 2.5 min.", "Our DFT code, r²SCAN single point (10 atoms, 6×6×6 k-mesh, spin-polarised, light settings): 42 s on 4 vCPUs (AMD EPYC).", "Our DFT code, r²SCAN single point, 2 runs (10 atoms, 175 k-points, spin-polarised, light settings): 28 to 56 s each on 16 vCPUs (AMD EPYC).", "Our DFT code, r²SCAN single point with band energies, 2 runs (10 atoms, 1,024 k-points, spin-polarised): 9 s (bands at 8 k-points) and 15 s (bands at 189 k-points) on 16 vCPUs (AMD EPYC).", "Our DFT code, r²SCAN single point (10 atoms, 175 k-points, with the density of states on a finer mesh, spin-polarised): 52 s on 4 vCPUs (Intel Xeon).", "Our DFT code, r²SCAN+SOC single point, 2 runs (10 atoms, 175 k-points, with the density of states on a finer mesh): 2.5 to 3.9 min each on 4 vCPUs (Intel Xeon).", "Together these used 2.7 vCPU-hours."]}}